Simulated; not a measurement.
{"formula": "Ba2SbI", "space_group": "R-3m", "property": "effective masses", "method": {"name": "r²SCAN+rVV10 without spin–orbit coupling or phonons, as the bare bands' conductivity masses, averaged over each edge's carriers at 300 K", "program": "The DFT code and BoltzTraP2 26.3.1", "known_error": "In our tests against HSE06 with spin–orbit coupling, r²SCAN's mean masses were 8% off for the electrons of 12 semiconductors and 13% off for the holes of nine, which were mostly too light."}, "notes": ["A carrier's mass is the harmonic mean over directions.", "The distance to the next band is the least at one k-point, among the states within 0.1 eV of the edge.", "Spin–orbit coupling on its heavy atoms can change the masses markedly.", "Spin–orbit coupling splits a degenerate valence top, and can make the holes' density-of-states mass lighter.", "Coordinates of k are in the reciprocal axes of the conventional cell.", "The remaining notes are on the crystal's structure and ground state.", "Without spin–orbit coupling, a narrow gap in r²SCAN+rVV10 of a compound of Sb, Te, Hg or Tl can be too wide as well as too narrow.", "With spin–orbit coupling a gap in r²SCAN+rVV10 is usually too narrow, so it needn't be nearer the real one than the gap without."], "structure": {"cell": {"a": 5.051, "c": 24.539}, "sites": [["Ba", "6c", 0, 0, 0.2603], ["Sb", "3a", 0, 0, 0], ["I", "3b", 0, 0, 0.5]], "relaxed_in": "r²SCAN+rVV10", "starting_structure": "a calculated one, made by putting other elements into a structure from the Materials Project or the Crystallography Open Database and relaxing it with the learned potential PET-OMat"}, "values": {"electron_mass_mₑ": 0.41, "electron_masses_by_direction_mₑ": {"in the ab plane": 0.41, "along c": 0.4}, "electron_density_of_states_mass_mₑ": 1.0, "effective_density_of_conduction_states_at_300_K_per_cm3": 2.5e+19, "conduction_bottom_at": "zone-boundary point k = (0, 0.5, 1)", "distance_to_the_next_conduction_band_eV": 1.76, "hole_mass_mₑ": 2.3, "hole_masses_by_direction_mₑ": {"in the ab plane": 1.9, "along c": 3.6}, "hole_density_of_states_mass_mₑ": 5.9, "effective_density_of_valence_states_at_300_K_per_cm3": 3.6e+20, "valence_top_at": "Γ", "distance_to_the_next_valence_band_eV": 0.0}, "ground_state": {"method": "r²SCAN+rVV10", "program": "dft", "energy_above_hull_meV_per_atom": 0, "magnetic_order": "none"}, "notes_on_the_results": {"notes": ["Two bands meet at the valence top, to within 5 meV."]}, "run_times": {"this_property": ["r²SCAN+rVV10 single point with band energies, 2 runs (4 atoms, 64 k-points): 5 s (bands at 35 k-points) and 11 s (bands at 203 k-points) on 4 vCPUs (AMD EPYC).", "r²SCAN+rVV10 single point with band energies, 4 runs (4 atoms, 64 k-points): from 8 s (bands at 254 k-points) to 13 s (bands at 320 k-points) on 16 vCPUs (AMD EPYC), summing to 39 s.", "BoltzTraP2, band interpolation and Boltzmann transport (4 atoms, 3 bands, 717 irreducible k-points): 26 s on 4 vCPUs (AMD EPYC).", "Together these used 13 vCPU-minutes."]}}